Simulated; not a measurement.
{"formula": "Ti4Al2CN", "space_group": "P-3m1", "property": "electric field gradients and quadrupole couplings", "method": {"name": "r²SCAN", "program": "dft", "known_error": "In our tests on 74 crystals, 83 quadrupole couplings of various elements lay typically 10% from the measured ones, and within 25% four times in five, though small ones can be far off."}, "notes": ["The gradients are for atoms at rest. Vzz is the tensor's principal value of largest size. A coupling is the size of eQVzz/h, for the isotope's tabulated quadrupole moment Q (Stone, IAEA, INDC(NDS)-0833, 2021). A site's number counts its element's sites in the structure's order."], "caution": "Some of these results are doubtful; see the notes after them.", "values": {"sites": {"Ti1": {"Vzz_1e21_V_per_m2": 2.69, "asymmetry": 0.0, "isotope": "49Ti", "quadrupole_coupling_size_MHz": 16.1, "highest_NQR_line_MHz": 3.44}, "Ti2": {"Vzz_1e21_V_per_m2": 0.89, "asymmetry": 0.0, "isotope": "49Ti", "quadrupole_coupling_size_MHz": 5.29, "highest_NQR_line_MHz": 1.13}, "Al": {"Vzz_1e21_V_per_m2": -4.31, "asymmetry": 0.0, "Vzz_axis": "along c", "isotope": "27Al", "quadrupole_coupling_size_MHz": 15.3, "highest_NQR_line_MHz": 4.58}, "C": {"Vzz_1e21_V_per_m2": 0.35, "asymmetry": 0.0}, "N": {"Vzz_1e21_V_per_m2": 0.08, "asymmetry": 0.0, "isotope": "14N", "quadrupole_coupling_size_MHz": 0.039, "highest_NQR_line_MHz": 0.03}}}, "structure": {"cell": {"a": 3.018, "c": 13.642}, "sites": [["Ti", "2d", "1/3", "2/3", 0.0851], ["Ti", "2d", "1/3", "2/3", 0.4159], ["Al", "2d", "1/3", "2/3", 0.748], ["C", "1a", 0, 0, 0], ["N", "1b", 0, 0, 0.5]], "relaxed_in": "r²SCAN", "starting_structure": "a calculated one from the Materials Project"}, "ground_state": {"method": "r²SCAN", "program": "dft", "energy_above_hull_meV_per_atom": 4, "magnetic_order": "none"}, "notes_on_the_results": {"notes": ["By Löwdin's projections, Al's p orbital along the axis of Vzz holds 1.06 electrons, and the two across it 0.69 each on average. These counts move charge from anions to cations, so they compare only between sites with like neighbours, and to about 0.03 electron. In our tests such counts followed large changes of a gradient, but not always those of about 10%.", "At Ti1, Ti2, C and N, a coarser mesh of k-points may change the gradient by up to a quarter, or by 0.04 × 10²¹ V/m² where it is small."]}, "run_times": {"this_property": ["r²SCAN single point with electric field gradients (8 atoms, 4,374 k-points): 11 s on 16 vCPUs (AMD EPYC).", "r²SCAN single point with electric field gradients (8 atoms, 1,764 k-points): 22 s on 4 vCPUs (AMD EPYC).", "r²SCAN single point (8 atoms, 972 k-points): 9 s on 4 vCPUs (AMD EPYC).", "Together these used 5.0 vCPU-minutes."]}}